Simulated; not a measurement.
{"formula": "GdRuAsO", "space_group": "P4/nmm", "property": "magnetic ground state among collinear orders", "method": {"name": "r²SCAN", "program": "dft", "known_error": "On compounds whose moments are Gd's in our tests, it told rightly whether a magnet has a net moment or is an antiferromagnet in 74 of 88, and gave a net moment to 14 of the 68 antiferromagnets. Its competing phases and elements may have used any of our builds. Put on one zero, their energies agreed within 0.13 meV per atom in nine of ten, but about one magnetic run in fifty ended in another state."}, "notes": ["The moments are spins alone, and a site's is that within a sphere whose radius is about 0.4 of its atom's shortest bond.", "r²SCAN can choose the wrong magnetic order in a metal."], "caution": "Some of these results are doubtful; see the notes after them.", "values": {"magnetic_order": "antiferromagnetic", "kind_of_order_is_decided_in_this_method": true, "net_moment_μB_per_formula_unit": 0.0, "site_moments_μB": {"Gd": [6.86, -6.86]}, "list_of_orders": [{"order": "the ground state's order (spins opposed in all of the Gd–Gd pairs at 3.59 Å, none at 4.04 Å and all at 6.66 Å)", "energy_meV_per_magnetic_atom": -6.2}, {"order": "spins opposed in all of the Gd–Gd pairs at 3.59 Å, none at 4.04 Å and none at 6.66 Å", "energy_meV_per_magnetic_atom": -5.5}, {"order": "spins opposed in half of the Gd–Gd pairs at 3.59 Å, all at 4.04 Å and half at 6.66 Å", "energy_meV_per_magnetic_atom": -4.8}, {"order": "spins opposed in half of the Gd–Gd pairs at 3.59 Å, half at 4.04 Å and half at 6.66 Å", "energy_meV_per_magnetic_atom": -3.8}, {"order": "parallel spins", "energy_meV_per_magnetic_atom": 0}]}, "structure": {"origin_choice": 2, "cell": {"a": 4.042, "c": 8.17}, "sites": [["Gd", "2c", 0.25, 0.25, 0.3672], ["Ru", "2a", 0.75, 0.25, 0], ["As", "2c", 0.25, 0.25, 0.8385], ["O", "2b", 0.75, 0.25, 0.5]], "relaxed_in": "r²SCAN", "starting_structure": "a calculated one, made by putting other elements into a structure from the Materials Project or the Crystallography Open Database and relaxing it with the learned potential PET-OMat"}, "ground_state": {"method": "r²SCAN", "program": "dft", "energy_above_hull_meV_per_atom": 0}, "notes_on_the_results": {"notes": ["By their coarse meshes of k-points, the list's energies can be several meV off.", "Spins are opposed in all of the Gd–Gd pairs at 3.59 Å and in none at 4.04 Å. The spins form alternating (001) layers, 2.2 to 6.0 Å apart.", "This is the lowest state found from six collinear starts. The list's distances and energies, per Gd, are from rougher runs with fewer k-points, on the structure relaxed from parallel spins. With the two compared states relaxed and with the full k-points, this state lies 6.1 meV per Gd below parallel spins. The list leaves out further states, from −0.9 up."]}}